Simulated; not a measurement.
{"formula": "K3YIr2O9", "space_group": "P6_3/mmc", "property": "relaxed structure and formation energy", "method": {"name": "r²SCAN", "program": "dft", "known_error": "On oxides and halides in our tests, it missed measured formation enthalpies by 0.07 eV per atom and volumes by 1% on average. Its competing phases and elements may have used any of our builds. Put on one zero, their energies agreed within 0.13 meV per atom in nine of ten, but about one magnetic run in fifty ended in another state."}, "notes": ["A learned potential took the relaxation's first steps, and DFT finished it. No distortion of lower symmetry was looked for, except any that an order of spins or orbitals brings, so the crystal may be unstable against one.", "The values with spin–orbit coupling rest on a further run, with no atom moved and the spins started along c. All the others leave it out.", "The hull is built from a list of measured and predicted phases of these elements, in the same method. Most of those were relaxed by a learned potential and then loosely by DFT, which in a few left the potential's cell as it was.", "In our tests the cohesive energies of 22 transition metals missed by 0.4 eV per atom on average, and a compound carries its elements' errors in proportion.", "A label such as K1 counts that element's sites, in the structure's order.", "The formation energy is relative to bcc K, hcp Y (ferromagnetic in r²SCAN, unlike the real metal; the moments lower that metal by about 40 meV per Y atom), fcc Ir and O₂ molecules.", "Our list of phases has no other structure of this formula, so none was compared.", "With spin–orbit coupling a gap in r²SCAN is usually too narrow, so it needn't be nearer the real one than the gap without.", "The magnetic orders were compared without spin–orbit coupling, which is strong on Ir, and can change which is lowest.", "r²SCAN can choose the wrong magnetic order, or give one to a crystal that really has none."], "caution": "Some of these results are doubtful; see the notes after them.", "values": {"formation_energy_eV_per_atom": -1.705, "energy_above_hull_meV_per_atom": 0, "cohesive_energy_eV_per_atom": 4.8, "band_gap_eV": 0.81, "gap_is_direct": true, "least_direct_gap_eV": 0.81, "density_g_per_cm3": 5.54, "volume_Å3_per_atom": 14.69, "magnetic_order": "antiferromagnetic", "kind_of_order_is_decided_in_this_method": true, "net_moment_μB_per_formula_unit": 0.0, "formation_energy_with_spin_orbit_eV_per_atom": -1.714, "band_gap_with_spin_orbit_eV": 0.56, "dimensions_of_bonding": 3, "is_polar": false, "nearest_neighbours_Å": {"Ir–O": 1.87, "Y–O": 2.22, "K–O": 2.88}, "neighbours": {"K1": "12 O (6 at 2.97 and 6 at 2.99 Å) [KO₁₂ anticuboctahedron]", "K2": "12 O (3 at 2.88, 6 at 2.98 and 3 at 3.22 Å) [KO₁₂ cuboctahedron]", "Y": "6 O at 2.22 Å [YO₆ octahedron]", "Ir": "6 O (3 at 1.87 and 3 at 1.99 Å) [IrO₆ octahedron, angles 77 to 95°]", "O1": "2 Ir at 1.99 Å (88° apart) and 4 K (2 at 2.88 and 2 at 2.97 Å)", "O2": "1 Ir at 1.87 Å, 1 Y at 2.22 Å and 4 K (2 at 2.98, 1 at 2.99 and 1 at 3.22 Å)"}, "shortest_distances_of_other_pairs_Å": {"Ir–Ir": 2.78, "K–Ir": 3.49, "K–Y": 3.63}, "lowest_mixture_of_other_formulas": [{"formula": "K2YIrO6", "space_group": "Fm-3m", "share_of_atoms": 0.667, "formation_energy_eV_per_atom": -1.892, "structure_is_from": "Alexandria"}, {"formula": "KIrO3", "space_group": "Pn-3", "share_of_atoms": 0.333, "formation_energy_eV_per_atom": -1.227, "structure_is_from": "the Materials Project"}], "energy_above_that_mixture_meV_per_atom": -35}, "structure": {"cell": {"a": 5.919, "c": 14.519}, "sites": [["K", "2b", 0, 0, 0.25], ["K", "4f", "1/3", "2/3", 0.1065], ["Y", "2a", 0, 0, 0], ["Ir", "4f", "1/3", "2/3", 0.6542], ["O", "6h", 0.5273, 0.0546, 0.25], ["O", "12k", 0.1783, 0.3566, 0.5867]], "relaxed_in": "r²SCAN", "before_relaxation": {"source": "a guess, made by putting other elements into another crystal's structure, and relaxing or resizing it with learned potentials", "space_group": "P6_3/mmc", "cell": {"a": 5.867, "c": 14.481}, "sites": [["K", "2b", 0, 0, 0.25], ["K", "4f", "1/3", "2/3", 0.101], ["Y", "2a", 0, 0, 0], ["Ir", "4f", "1/3", "2/3", 0.6588], ["O", "6h", 0.5214, 0.0428, 0.25], ["O", "12k", 0.1786, 0.3572, 0.5876]]}}, "notes_on_the_results": {"notes": ["Through its 6 O, Y shares corners with 6 Ir. Through its 6 O, Ir shares a face with 1 Ir, and corners with 3 Y. That count leaves out K.", "The relaxed crystal is itself among the listed phases, one built by analogy with a form of Ba₃YIr₂O₉.", "The band gap is direct, at M.", "Without a U, the gap in r²SCAN of a compound with moments on an open d shell can be several times too narrow."]}, "run_times": {"relaxation_and_ground_state": ["The learned potential PET-MAD, first guess at the structure, which DFT may not use (30 atoms): 19 s on 4 vCPUs (Intel Xeon).", "r²SCAN single point, 2 runs (30 atoms): 31 s (32 k-points, spin-polarised) and 31 s (108 k-points, light settings) on 4 vCPUs (Intel Xeon).", "r²SCAN single point, 12 runs (spin-polarised): from 7 s (30 atoms, 108 k-points, light settings) to 64 s (30 atoms, 324 k-points) on 16 vCPUs, summing to 6.9 min.", "r²SCAN relaxation, 3 runs (spin-polarised, 6 steps): from 17 s (30 atoms, 147 k-points) to 46 s (30 atoms, 50 k-points) on 16 vCPUs, summing to 1.7 min.", "r²SCAN single point with band energies, 3 runs (30 atoms, spin-polarised): from 14 s (50 k-points, bands at 8 k-points) to 65 s (144 k-points, bands at 45 k-points) on 16 vCPUs, summing to 2.0 min.", "r²SCAN+SOC single point with band energies, 2 runs (30 atoms, 50 k-points): 45 s (with a search for the band edges over many further k-points) and 55 s (bands at 8 k-points) on 16 vCPUs (Intel Xeon).", "Together these used 3.4 vCPU-hours."]}}